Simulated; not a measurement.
{"formula": "MgCdSi2P4", "space_group": "I-4", "property": "point defect", "of": {"defect": "Al on Si's site", "site": ["Si", "2d", 0, 0.5, 0.75]}, "method": {"name": "r²SCAN supercell at one k-point, searched from several starting structures in PBEsol, corrected for its size, and set against HSE06's band edges", "program": "VASP 6.6.1, with our DFT code for the band edges and the permittivity, and pydefect 0.10.1 for the correction", "known_error": "Twenty-four acceptors' levels were 0.26 eV from measured ones on average, and mostly too deep; formation energies were 0.5 eV off for Schottky and Frenkel pairs, nearly all in halides, and a like calculation of neutral oxygen vacancies was 0.8 eV off."}, "notes": ["This Al has no valence electron left to give once the defect's charge is −1, so at +1 the further holes are on the host's atoms, some of which may have formed a new bond. Only the nearest neighbours are listed, so longer bonds may be left out.", "The remaining notes are on the crystal's structure and ground state.", "The gap in r²SCAN is typically 20 to 30% too narrow, by our tests."], "caution": "Some of these results are doubtful; see the notes after them.", "values": {"host_band_gap_eV": 2.11, "stable_charges": [1, -1], "further_charges_may_be_stable": true, "transition_levels": [{"charges": "+1/-1", "above_valence_band_eV": 0.29, "below_conduction_band_eV": 1.82}], "formation_energy_with_fermi_level_at_valence_band_top_eV": {"+1": 1.04, "-1": 1.62}, "formation_energy_with_fermi_level_in_mid_gap_eV": 0.57, "growth_for_these_energies": {"favours_the_defect": "most", "chemical_potentials_from_elements_at_0_K_eV": {"Al": -1.3, "Si": -0.5}, "in_equilibrium_with": ["solid CdSiP₂ from the Materials Project", "solid AlP from the Materials Project", "solid Mg₃P₂ from the Materials Project", "solid MgP₄ from the Materials Project"]}}, "structure": {"cell": {"a": 5.702, "c": 10.355}, "sites": [["Mg", "2a", 0, 0, 0], ["Cd", "2c", 0, 0.5, 0.25], ["Si", "2b", 0, 0, 0.5], ["Si", "2d", 0, 0.5, 0.75], ["P", "8g", 0.2056, 0.253, 0.6231]], "relaxed_in": "r²SCAN", "starting_structure": "a calculated one from the Open Quantum Materials Database"}, "ground_state": {"method": "r²SCAN", "program": "our DFT code", "energy_above_hull_meV_per_atom": 0, "magnetic_order": "none"}, "notes_on_the_results": {"notes": ["Charges from +1 to −1 were calculated, in a supercell of 48 atoms whose images lie 10.4 Å apart. There, at one mean-value k-point, away from Γ, VASP relaxed eight defect structures with PBEsol, and then, with r²SCAN, the best at each charge that the defect held. A relaxation stops, often at its first step in the second functional, once it is predicted to gain under 4 meV more in the first or 8 meV in the second, and that gain is counted. One that runs out of steps may have up to 50 meV left. The size correction (after Kumagai and Oba) uses a static permittivity of 10.9 to 11.1 by axis. Of two sites it is on the one that is lowest at a charge of −1, by 0.01 eV in PBEsol. Its other charges were started only there, and on another site its levels may differ.", "Aligned by the mean electrostatic potential, HSE06's valence-band top lies 0.30 eV below r²SCAN's, and its conduction-band bottom 0.08 eV above r²SCAN's, whose gap is 1.73 eV with the supercell's settings. Unless it is said below, a deep level stays put while those edges move, so its depth changes by that edge's shift.", "The level (+1/−1) takes more than one electron at once, but there the charge 0 lies 0.04 eV higher with its hole self-trapped (and its self-interaction taken out), so near that a negative U isn't shown.", "At a charge of −1, it has 4 P at 2.33 Å, where Si had 4 P at 2.25 Å. At a charge of +1, it has 4 P at 2.26 to 2.36 Å, where Si had 4 P at 2.25 Å, and lies 0.4 Å off the site, and 2 P atoms have moved 0.7 to 0.8 Å off their sites.", "The following capture's numbers are only for information, and aren't settled, since one of its two states is never stable. At a charge of 0 the defect can capture an electron from the conduction-band bottom, which frees 1.87 eV. The atoms then move, by 2.1 amu^½ Å in mass-weighted distance, and give 0.38 eV to phonons, so the emission peaks at 1.48 eV. Of that relaxation, 0.06 eV is the correction for the cell's size, mostly for the ions' polarisation beyond it. The motion and its forces are only those within the cell. By the forces that set off that motion, the phonons' mean energy is 37 meV, and so the Huang–Rhys factor is 10. That makes the band 0.28 eV wide at half its height in the cold, and 0.36 eV at 300 K. The two states' parabolas cross 1.4 eV up, which is the classical barrier to capture without light. Any error in HSE06's gap passes into these energies. This capture is at the level (0/−1), 0.25 eV above the valence-band top and 1.87 eV below the conduction-band bottom. That isn't among the levels above, since the state at a charge of 0 misses being stable by 0.04 eV where it comes nearest. In that state the hole traps itself. It is shared by two P, which close from 3.76 to 3.64 Å and hold 29% and 18% of its orbital.", "With the Fermi level at the valence-band top, the formation energy is 1.38 eV at a charge of 0. By these runs that charge is never stable.", "With the Fermi level less than 0.49 eV below the conduction-band bottom its energy is below zero, so it would form until it had pushed the Fermi level back."]}, "run_times": {"this_property": ["Our DFT code, r²SCAN single point (8 atoms, 4×4×4 k-mesh): 4 s on 4 vCPUs (AMD EPYC 9R05).", "Our DFT code, HSE06 single point with band energies (8 atoms, 4×4×4 k-mesh, bands at 2 k-points): 31 s on 16 vCPUs (AMD EPYC).", "Our DFT code, r²SCAN single point with band energies (8 atoms, 5×5×5 k-mesh, bands at 4 k-points): 8 s on 4 vCPUs (Intel Xeon 6975P-C).", "Our DFT code, r²SCAN DFPT Γ-point phonons, permittivity and Born charges with their ground state (8 atoms, 5×5×5 k-mesh, further k-points of its own for the field's response): 2.2 min on 4 vCPUs (Intel Xeon Platinum 8488C).", "pydefect, finite-size charge corrections, 10 runs: 2 to 3 s each on 4 vCPUs, summing to 24 s.", "Its runs, timed or not, include those on the perfect crystal, and any on an element, but not those behind its hull of competing phases."]}}